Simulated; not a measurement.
{"formula": "ZrCr2", "space_group": "Fd-3m", "property": "relaxed structure and ground state", "method": {"name": "vdW-DF-cx", "program": "VASP 6.6.1", "in_general": "The crystal is relaxed with density functional theory in VASP, a plane-wave PAW code, using vdW-DF-cx, a nonlocal van der Waals functional, with spin. DFT starts from a learned potential's guess (PET-MAD or PET-OMat) where that lies near the starting structure, and from the starting structure too where the guess goes far. A few collinear magnetic orders are tried wherever a moment survives, and the relaxation keeps the starting symmetry unless such an order lowers it. All this is at 0 K, for perfectly ordered crystals, without zero-point energy, spin–orbit coupling or a Hubbard U. VASP gives the energies, forces and stresses, and our own optimiser moves the atoms and the cell, with the stress corrected for the finite cutoff."}, "values": {"volume_Å3_per_atom": 14.66, "density_g_per_cm3": 7.37, "formation_energy_eV_per_atom": -0.036, "band_gap_eV": 0.0, "magnetic_order": "none"}, "structure": {"origin_choice": 2, "cell": {"a": 7.06}, "sites": [["Zr", "8a", 0.125, 0.125, 0.125], ["Cr", "16d", 0.5, 0.5, 0.5]], "relaxed_in": "vdW-DF-cx", "starting_structure": "a measured one from the Crystallography Open Database", "before_relaxation": {"space_group": "Fd-3m", "origin_choice": 2, "cell": {"a": 7.215}, "sites": [["Zr", "8a", 0.125, 0.125, 0.125], ["Cr", "16d", 0.5, 0.5, 0.5]]}}, "measured": ["Measured at an unlisted temperature: a = 7.215 Å (Doklady Akademii Nauk SSSR 161, 1378, 1965; COD 1524738). The relaxed volume is 6.3% smaller."], "notes_on_the_results": {"notes": ["Relaxed ZrCr₂: space group Fd-3m, 6 atoms in the primitive cell, 14.66 Å³ per atom, 7.37 g/cm³", "Neighbours: Zr has 12 Cr at 2.93 Å and 4 Zr at 3.06 Å. Cr has 6 Cr at 2.50 Å and 6 Zr at 2.93 Å [icosahedron].", "Formation energy: −0.036 eV per atom, from hcp Zr (space group P6_3/mmc) and antiferromagnetic bcc Cr (space group Im-3m).", "Magnetism: no moments. No lower state came from starting with parallel or opposed spins.", "Band gap (vdW-DF-cx): none, so it is a metal. The density of states at the Fermi level, averaged over about 0.1 eV, is 0.62 per eV per atom."]}, "run_times": {"this_calculation": ["VASP, vdW-DF-cx single point, 16 runs: from 27 s (6 atoms, 7×7×7 k-mesh, light settings) to 6.4 min (12 atoms, 216 k-points, spin-polarised, light settings) on 16 vCPUs, summing to 42 min.", "The learned potential PET-OMat, finite-difference Hessian to precondition DFT's relaxation (6 atoms): 7 s on 4 vCPUs (Intel Xeon).", "VASP, vdW-DF-cx relaxation (6 atoms, 6×6×6 k-mesh, 3 steps): 2.0 min on 16 vCPUs (Intel Xeon).", "VASP, vdW-DF-cx single point with band energies (6 atoms, 8×8×8 k-mesh, bands at 68 k-points): 1.9 min on 16 vCPUs (Intel Xeon).", "Together these used 12 vCPU-hours."]}}